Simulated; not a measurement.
{"formula": "Ta2Te2Se", "space_group": "C2/m", "property": "band gap", "method": {"name": "HSE06, without phonons or spin–orbit coupling, but for the values that name the coupling", "program": "dft", "known_error": "In our tests HSE06 closed several narrow gaps, of up to 0.3 eV, and an optical one of 0.75 eV. A zero can also be false where the real crystal has a lower symmetry."}, "notes": ["The calculation keeps the crystal's symmetry, so it could miss a gap that needs orbitals or charges to order, or atoms to pair."], "values": {"band_gap_eV": 0.0, "band_gap_with_spin_orbit_eV": 0.0}, "structure": {"cell": {"a": 14.265, "b": 3.473, "c": 12.513, "beta": 126.49}, "sites": [["Ta", "4i", 0.0897, 0, 0.1474], ["Ta", "4i", 0.26, 0, 0.6026], ["Te", "4i", 0.3342, 0, 0.3115], ["Te", "4i", 0.3896, 0, 0.0207], ["Se", "4i", 0.0829, 0, 0.3486]], "relaxed_in": "r²SCAN+rVV10", "starting_structure": "a calculated one from the Open Quantum Materials Database"}, "ground_state": {"method": "r²SCAN+rVV10", "program": "dft", "energy_above_hull_meV_per_atom": 0, "band_gap_eV": 0.0, "band_gap_with_spin_orbit_eV": 0.0, "magnetic_order": "none"}, "notes_on_the_results": {"notes": ["The valence and conduction bands overlap, by at least 0.37 eV.", "When HSE06 is made self-consistent with spin–orbit coupling, any gap is still under 0.05 eV."]}, "run_times": {"this_property": ["HSE06 single point with band energies (10 atoms, 81 k-points, bands at 13 k-points): 35 s on 16 vCPUs (AMD EPYC).", "HSE06 single point (10 atoms, 81 k-points): 29 s on 16 vCPUs (AMD EPYC).", "HSE06+SOC single point with band energies (10 atoms, 81 k-points, bands at 5 k-points): 11 min on 32 vCPUs (Intel Xeon).", "Together these used 6.3 vCPU-hours."]}}